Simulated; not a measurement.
{"formula": "RuO2", "space_group": "P4_2/mnm", "property": "the optical frequencies, with the atoms that move in each", "method": {"name": "lattice dynamics at Γ, starting from the crystal as relaxed in revPBE", "program": "our DFT code", "run_in": "revPBE", "as_run": ["Our DFT code calculated the vibrations at Γ by perturbation theory in revPBE, for the relaxed crystal."], "in_general": "The harmonic frequencies at the zone centre of the primitive cell are calculated in the ground state's own method and magnetic order, for a metal or an insulator. They leave out the longitudinal shift, anharmonicity and the rest of the zone, so they can't show that a crystal is stable. Against 15 or more crystals' measurements, r²SCAN's and HSE06's highest frequency was typically 2 or 3% off, more if soft. Our DFT code gives the force constants, or VASP the forces on displaced atoms, from which our own scripts take them. The scripts impose the crystal's symmetry and the acoustic sum rule, and find the modes."}, "notes": ["Our DFT code calculated the vibrations at Γ by perturbation theory in revPBE, for the relaxed crystal."], "values": {"lowest_optical_vibration_at_Γ_in_cm⁻¹": 182, "highest_vibration_at_Γ_without_the_longitudinal_shift_in_cm⁻¹": 661}, "structure": {"cell": {"a": 4.552, "c": 3.127}, "sites": [["Ru", "2a", 0, 0, 0], ["O", "4f", 0.3056, 0.3056, 0]], "relaxed_in": "revPBE", "starting_structure": "a measured one from the Crystallography Open Database"}, "notes_on_the_results": {"notes": ["Optical vibrations at Γ in cm⁻¹, each with the element that has the largest share of its kinetic energy: 182 (94% Ru), 186 (100% O), 266 (×2, 97% Ru), 413 (100% O), 415 (×2, 83% O), 472 (×2, 100% O), 521 (76% O), 564 (94% O), 569 (100% O), 588 (×2, 91% O), 661 (100% O).", "Each element's frequency in cm⁻¹, if one of its atoms moved in every primitive cell, all in step, with the other atoms held, as a root mean square over sites and directions: Ru 251 and O 486. That leaves out the forces between an atom and its own copies, the nearest 3.1 Å away, so an atom that moved alone could be far faster. The root mean square of all the frequencies at Γ, with the three acoustic ones as zero, is 422 cm⁻¹."]}, "run_times": {"this_calculation": ["Our DFT code, revPBE DFPT Γ-point phonons with their ground state (6 atoms, 1,296 k-points): 74 s on 16 vCPUs (Intel Xeon)."]}}